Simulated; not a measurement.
{"formula": "CeEuO2Br2", "space_group": "P4mm", "property": "plasma frequency and Fermi velocity", "method": {"name": "r²SCAN+rVV10", "program": "The DFT code and BoltzTraP2 26.3.1", "known_error": "In our tests on 28 metals, its plasma frequencies missed the measured ones by 13% in the median and were mostly too high, most of all in the magnets Fe and FeSn, at 1.7 and 2.6 times the measured."}, "notes": ["BoltzTraP2 interpolated the bands from 621 irreducible k-points. The sums over the Fermi surface are at 300 K, without spin–orbit coupling, averaged over magnetic domains. The plasma frequency is Drude's, unscreened. All electrons are taken to have one mean free path λ, which isn't calculated. Correlations that make electrons heavier are left out.", "These are the figures of the magnetic order that is given, and can change much with that order.", "Where Ce's 4f states lie at the Fermi level, their correlation can make the real velocity and plasma frequency far lower.", "The remaining notes are on the crystal's structure and ground state.", "r²SCAN leaves the 4f electron of trivalent Ce at the Fermi level, which can make an insulator a metal. A partly filled 4f shell has several states in r²SCAN, and a calculation can end in one that is up to 0.1 eV per atom above the lowest. r²SCAN can make the volume of a compound of divalent Eu 5% too small. It also binds trivalent Eu too weakly, by about 0.6 eV for each Eu atom beyond its usual error, in our test against measurement.", "r²SCAN+rVV10 can give a metal moments that are too large, or that the real one lacks, and can choose the wrong order."], "caution": "Some of these results are doubtful; see the notes after them.", "structure": {"cell": {"a": 3.999, "c": 7.637}, "sites": [["Ce", "1a", 0, 0, 0], ["Eu", "1b", 0.5, 0.5, 0.3096], ["O", "2c", 0.5, 0, 0.1377], ["Br", "1a", 0, 0, 0.494], ["Br", "1b", 0.5, 0.5, 0.7885]], "relaxed_in": "r²SCAN+rVV10", "starting_structure": "a calculated one, made by putting other elements into a structure from the Materials Project or the Crystallography Open Database and relaxing it with the learned potential PET-OMat"}, "values": {"plasma_frequency_eV": 0.23, "rms_fermi_velocity_1e5_m_per_s": 0.17, "resistivity_times_mean_free_path_1e-16_ohm_m2": 179, "lowest_plasma_frequency_eV": 0.03, "highest_plasma_frequency_eV": 0.29, "resistivity_times_mean_free_path_along_best_axis_1e-16_ohm_m2": 121, "resistivity_times_mean_free_path_along_worst_axis_1e-16_ohm_m2": null}, "ground_state": {"method": "r²SCAN+rVV10", "program": "dft", "energy_above_hull_meV_per_atom": 0, "magnetic_order": "antiferromagnetic"}, "notes_on_the_results": {"notes": ["The plasma frequency is 0.29 eV in the ab plane and 0.03 along c, with a root mean square of 0.23. On their own k-mesh, these sums have 1.57 states per eV and atom at the Fermi level.", "The resistivity times λ is 121 × 10⁻¹⁶ Ω m² in the ab plane and 3700 along c, with a harmonic mean of 179. A product of over 999 isn't given as a value, since it is only rough, and the k-mesh's noise can make it far too low.", "A plasma frequency under 0.2 eV may be mostly the k-mesh's noise.", "r²SCAN+rVV10 puts europium's filled 4f states too high, so the real crystal may be a semiconductor, with no Fermi surface.", "The remaining notes are on the crystal's structure and ground state.", "The crystal's strongest bonds, judged by their lengths, formed layers before its relaxation, and now form a three-dimensional network.", "Its Eu has a moment of about 6 μB, which marks it as trivalent, or nearly so. The real trivalent ion has no moment in its ground state, since its orbital moment, which is left out here, cancels its spin. r²SCAN+rVV10 also puts its one empty majority-spin 4f level at or just above the Fermi level, which closes any real gap or makes it far too narrow.", "r²SCAN puts europium's filled 4f states too high, which often closes a gap. In that functional the crystal's electrons nearly fill whole bands, so the real one may well be a semiconductor."]}, "run_times": {"this_property": ["r²SCAN+rVV10 single point with band energies, 5 runs (12 atoms, 400 k-points, spin-polarised): from 62 s (bands at 88 k-points) to 2.6 min (bands at 621 k-points) on 16 vCPUs (Intel Xeon), summing to 9.4 min.", "BoltzTraP2, band interpolation and Boltzmann transport, 3 runs (12 atoms): from 4 s (8 bands, 88 irreducible k-points) to 5 s (10 bands, 621 irreducible k-points) on 4 vCPUs (AMD EPYC), summing to 14 s.", "Together these used 2.5 vCPU-hours."]}}